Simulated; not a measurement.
{"formula": "HfS2", "space_group": "R-3m", "property": "pair of antisites", "of": {"defect": "Hf and S on each other's sites", "ends_as": "another defect, in which an exchanged atom lies far from the site that it was given", "charge": 0}, "method": {"name": "r²SCAN+rVV10 supercell, relaxed in a fixed cell", "program": "dft", "known_error": "It wasn't checked against measurement; in seven tests a larger cell changed it by up to 0.34 eV, and may change it by more where the two atoms aren't neighbours or leave their sites."}, "notes": ["Two nearby atoms of unlike elements, from among Hf and S, were exchanged in a supercell of 75 atoms that repeats every 12.1 Å, and all atoms were relaxed in the fixed cell.", "This functional tends to spread electrons that may really be localised, with a distortion and a deep level, and no starting structure was made to localise one.", "Only the neutral defect was calculated, though in a crystal with a gap a charged one may cost less.", "The values leave out spin–orbit coupling.", "The remaining notes are on the crystal's structure and ground state.", "The gap in r²SCAN+rVV10 is typically 20 to 30% too narrow, by our tests."], "caution": "The crystal's structure or ground state is in some doubt; see the notes after the results.", "structure": {"cell": {"a": 3.633, "c": 18.021}, "sites": [["Hf", "3a", 0, 0, 0], ["S", "6c", 0, 0, 0.2536]], "relaxed_in": "r²SCAN+rVV10", "starting_structure": "a calculated one from the Alexandria database"}, "values": {"energy_to_exchange_two_nearby_atoms_eV": 9.54}, "ground_state": {"method": "r²SCAN+rVV10", "program": "dft", "energy_above_hull_meV_per_atom": 7, "magnetic_order": "none"}, "notes_on_the_results": {"notes": ["The cheapest pair that stays exchanged is Hf–S (4.57 Å), whose exchange takes 9.54 eV.", "The exchanged Hf ends 2.0 Å from the site that it was given, so the energy is that of what the swap turns into, and not of a plain pair of antisites. The distances that shorten by 0.4 Å or more, to under 3.6 Å, are 3 Hf–S from 3.77 to 2.39 Å and 1 S–S from 4.57 to 3.37 Å. Besides, 1 S and 1 Hf move by 1.2 to 2.0 Å.", "The crystal's gap in r²SCAN+rVV10 is 1.26 eV, and the swap leaves 2.0 electrons in it, about 0.6 eV above the valence band, and 2.0 electrons in the conduction band or near it. Further filled levels lie up to about 0.2 eV above the valence band. Electrons or holes crowd the band of so small a cell, and an estimate of that, 0.19 eV, has been taken off the energy. Even so, the swap's energy can lie 0.5 eV from a lone one's.", "A learned potential (PET-OMat) gave DFT its first guess, and found no other low minimum by pushing the atoms around this pair, leaving aside any in which it goes back. Hf–S (2.54 Å) doesn't count, since on relaxing one of the two atoms goes back to its own site. A further pair was relaxed only with that potential, which puts Hf–S (4.43 Å) higher, though it can misrank them. The relaxation kept any symmetry that the pair has, which may be all that stops its atoms from going back.", "The remaining notes are on the crystal's structure and ground state.", "The crystal lies 7 meV per atom above another structure of this formula, in space group P-3m1."]}, "run_times": {"this_property": ["The learned potential PET-OMat, relaxations of a supercell with an antisite pair, 2 runs (75 atoms): 37 s (1 defect position) and 91 s (2 defect positions) on 16 vCPUs (AMD EPYC).", "r²SCAN+rVV10 relaxation in a fixed cell, 3 runs (75 atoms, 4 k-points): from 27 s (5 steps) to 4.2 min (20 steps) on 16 vCPUs (AMD EPYC), summing to 5.2 min.", "r²SCAN+rVV10 single point, 5 runs (75 atoms): from 32 s (4 k-points, spin-polarised) to 58 s (3×3×3 k-mesh) on 16 vCPUs (AMD EPYC), summing to 3.6 min.", "r²SCAN+rVV10 single point, 2 runs (3 atoms): 4 s (675 k-points) and 4 s (100 k-points) on 4 vCPUs (AMD EPYC).", "Together these used 2.9 vCPU-hours.", "Its runs, timed or not, include those on the perfect crystal."]}}